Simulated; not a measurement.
{"material": "amorphous Ca₂Sc₂O₅ on 4H-SiC", "family": "amorphous insulators on GaN and silicon carbide", "design": {"channel": "4H-SiC", "host": "Ca", "guest": "Sc", "share": 0.5, "nitrogen": 0}, "what": "one periodic stack of amorphous Ca₂Sc₂O₅ and 4H-SiC(0001), with two interfaces", "formula": "Ca22Sc22C120H24O67Si120", "method": "Quenched from the melt with the learned potential PET-MAD, and partly relaxed in r²SCAN with the channel's inner planes held. The barriers use this stack's line-up, HSE06 edges for the channel, and dielectric-dependent PBE0 edges for the vibrating glass. The channel is two mirrored halves, whose backs are capped with hydrogen and face each other across a gap.", "check_against_measurements": {"summary": "Barriers for holes were compared with 18 photoemission values from three groups, mostly of simple oxides on GaN. A change of insulator within one group's values was 0.63 eV off, against 1.03 eV for predicting no change, but among the metal oxides alone it was hardly better than predicting no change. Barriers for electrons failed the same check (1.6 eV off, no better than no change), and oxynitrides, the interface's own dipole and the other properties are unchecked.", "properties": {"barrier for holes": {"bar": "missed, with an error in a change of 0.63 eV, where 0.5 was allowed and predicting no change gives 1.03", "least_change_taken_as_resolved": "0.65 eV"}}, "failed": {"barrier for electrons": "an error in a change of 1.63 eV, against a bar of 0.50 and 1.60 for predicting no change"}}, "known_limit": "Against 12 measured cases on GaN and SiC, ten of this method's conduction edges were within about 0.8 eV, as often high as low. MgO's was about 3 eV too low, and that of an oxide of Al and Ti 1.5 eV too high. So a change in the barrier for electrons between insulators was no better than predicting none.", "caveats": ["By our own rule, a cell is partly crystallised if its cations' strongest Bragg peak is over half a perfect crystal's. Glassy ones have 0.15 to 0.4 of it, and some lie between.", "The hybrid's gaps of these glasses can miss those of real films by about 2 eV either way. Silica's is 9.9 eV against a measured 8.9 (Afanas'ev and Stesmans, 2000), and MgO's barriers on GaN are 2.3 eV for holes and 0.1 for electrons, against a measured 1.2 and 2.8 (Supardan and colleagues, 2019)."], "quench_ps": 13.8, "partly_crystallised": false, "strongest_bragg_peak_of_the_cations": 0.221, "barriers_ev": {"electrons": -0.36, "holes": 2.874}, "r2scan_gap_at_one_k_point_ev": 1.342, "largest_force_left_ev_angstrom": 0.161, "structure_from_learned_potential": {"lattice_angstrom": [[9.228, 5.328, 0.0], [-9.228, 5.328, 0.0], [0.0, 0.0, 47.457]], "sites_fractional": [["Si", 0.9973, 0.5023, 0.5777], ["Si", 0.1642, 0.8338, 0.5759], ["Si", 0.0003, 0.0029, 0.5802], ["Si", 0.1689, 0.3384, 0.5769], ["Si", 0.3329, 0.6705, 0.5762], ["Si", 0.3344, 0.1681, 0.5783], ["Si", 0.4997, 0.5025, 0.5771], ["Si", 0.6618, 0.8334, 0.5773], ["Si", 0.4995, 0.0013, 0.5772], ["Si", 0.6679, 0.3403, 0.5782], ["Si", 0.8332, 0.6729, 0.5781], ["Si", 0.8376, 0.1699, 0.5773], ["C", 0.1648, 0.6666, 0.5637], ["C", 0.333, 0.0017, 0.5641], ["C", 0.1665, 0.1683, 0.5653], ["C", 0.3347, 0.5044, 0.5636], ["C", 0.4983, 0.8354, 0.5633], ["C", 0.5, 0.3351, 0.5645], ["C", 0.6661, 0.6687, 0.5642], ["C", 0.8333, 0.0001, 0.5651], ["C", 0.6681, 0.1714, 0.5652], ["C", 0.8329, 0.5047, 0.5645], ["C", 0.9988, 0.8376, 0.5644], ["C", 0.0015, 0.3378, 0.564], ["Si", 0.1661, 0.6662, 0.5242], ["Si", 0.3333, 0.0005, 0.5244], ["Si", 0.1662, 0.1663, 0.5251], ["Si", 0.3336, 0.5008, 0.5242], ["Si", 0.4997, 0.8336, 0.524], ["Si", 0.5, 0.3334, 0.5246], ["Si", 0.6667, 0.667, 0.5245], ["Si", 0.8337, 0.9998, 0.525], ["Si", 0.6669, 0.1677, 0.5249], ["Si", 0.8331, 0.5008, 0.5246], ["Si", 0.9993, 0.8344, 0.5247], ["Si", 0.0002, 0.3342, 0.5244], ["C", 0.1667, 0.5, 0.5112], ["C", 0.3333, 0.8333, 0.5112], ["C", 0.1667, 1.0, 0.5112], ["C", 0.3333, 0.3333, 0.5112], ["C", 0.5, 0.6667, 0.5112], ["C", 0.5, 0.1667, 0.5112], ["C", 0.6667, 0.5, 0.5112], ["C", 0.8333, 0.8333, 0.5112], ["C", 0.6667, 1.0, 0.5112], ["C", 0.8333, 0.3333, 0.5112], ["C", 0.0, 0.6667, 0.5112], ["C", 0.0, 0.1667, 0.5112], ["Si", 0.1667, 0.5, 0.4713], ["Si", 0.3333, 0.8333, 0.4713], ["Si", 0.1667, 1.0, 0.4713], ["Si", 0.3333, 0.3333, 0.4713], ["Si", 0.5, 0.6667, 0.4713], ["Si", 0.5, 0.1667, 0.4713], ["Si", 0.6667, 0.5, 0.4713], ["Si", 0.8333, 0.8333, 0.4713], ["Si", 0.6667, 1.0, 0.4713], ["Si", 0.8333, 0.3333, 0.4713], ["Si", 0.0, 0.6667, 0.4713], ["Si", 0.0, 0.1667, 0.4713], ["C", 0.1667, 0.6667, 0.4581], ["C", 0.3333, 0.0, 0.4581], ["C", 0.1667, 0.1667, 0.4581], ["C", 0.3333, 0.5, 0.4581], ["C", 0.5, 0.8333, 0.4581], ["C", 0.5, 0.3333, 0.4581], ["C", 0.6667, 0.6667, 0.4581], ["C", 0.8333, 0.0, 0.4581], ["C", 0.6667, 0.1667, 0.4581], ["C", 0.8333, 0.5, 0.4581], ["C", 0.0, 0.8333, 0.4581], ["C", 0.0, 0.3333, 0.4581], ["Si", 0.1667, 0.6667, 0.4183], ["Si", 0.3333, 0.0, 0.4183], ["Si", 0.1667, 0.1667, 0.4183], ["Si", 0.3333, 0.5, 0.4183], ["Si", 0.5, 0.8333, 0.4183], ["Si", 0.5, 0.3333, 0.4183], ["Si", 0.6667, 0.6667, 0.4183], ["Si", 0.8333, 0.0, 0.4183], ["Si", 0.6667, 0.1667, 0.4183], ["Si", 0.8333, 0.5, 0.4183], ["Si", 0.0, 0.8333, 0.4183], ["Si", 0.0, 0.3333, 0.4183], ["C", 1.0, 0.5, 0.4051], ["C", 0.1667, 0.8333, 0.4051], ["C", 0.0, 0.0, 0.4051], ["C", 0.1667, 0.3333, 0.4051], ["C", 0.3333, 0.6667, 0.4051], ["C", 0.3333, 0.1667, 0.4051], ["C", 0.5, 0.5, 0.4051], ["C", 0.6667, 0.8333, 0.4051], ["C", 0.5, 1.0, 0.4051], ["C", 0.6667, 0.3333, 0.4051], ["C", 0.8333, 0.6667, 0.4051], ["C", 0.8333, 0.1667, 0.4051], ["Si", 1.0, 0.5, 0.3652], ["Si", 0.1667, 0.8333, 0.3652], ["Si", 0.0, 0.0, 0.3652], ["Si", 0.1667, 0.3333, 0.3652], ["Si", 0.3333, 0.6667, 0.3652], ["Si", 0.3333, 0.1667, 0.3652], ["Si", 0.5, 0.5, 0.3652], ["Si", 0.6667, 0.8333, 0.3652], ["Si", 0.5, 1.0, 0.3652], ["Si", 0.6667, 0.3333, 0.3652], ["Si", 0.8333, 0.6667, 0.3652], ["Si", 0.8333, 0.1667, 0.3652], ["C", 0.1667, 0.6667, 0.3519], ["C", 0.3333, 0.0, 0.3519], ["C", 0.1667, 0.1667, 0.3519], ["C", 0.3333, 0.5, 0.3519], ["C", 0.5, 0.8333, 0.3519], ["C", 0.5, 0.3333, 0.3519], ["C", 0.6667, 0.6667, 0.3519], ["C", 0.8333, 0.0, 0.3519], ["C", 0.6667, 0.1667, 0.3519], ["C", 0.8333, 0.5, 0.3519], ["C", 0.0, 0.8333, 0.3519], ["C", 0.0, 0.3333, 0.3519], ["H", 0.1667, 0.6667, 0.3294], ["H", 0.3333, 0.0, 0.3294], ["H", 0.1667, 0.1667, 0.3294], ["H", 0.3333, 0.5, 0.3294], ["H", 0.5, 0.8333, 0.3294], ["H", 0.5, 0.3333, 0.3294], ["H", 0.6667, 0.6667, 0.3294], ["H", 0.8333, 0.0, 0.3294], ["H", 0.6667, 0.1667, 0.3294], ["H", 0.8333, 0.5, 0.3294], ["H", 0.0, 0.8333, 0.3294], ["H", 0.0, 0.3333, 0.3294], ["Si", 0.9998, 0.503, 0.9994], ["Si", 0.1651, 0.8349, 0.9998], ["Si", 0.9948, 0.999, 0.9993], ["Si", 0.1585, 0.3287, 0.9979], ["Si", 0.3339, 0.6711, 0.0002], ["Si", 0.3346, 0.1682, 0.9986], ["Si", 0.4979, 0.5001, 0.9999], ["Si", 0.6645, 0.834, 0.9997], ["Si", 0.4997, 0.002, 0.9994], ["Si", 0.6652, 0.3331, 0.9999], ["Si", 0.83, 0.6673, 0.0002], ["Si", 0.8293, 0.1623, 0.9993], ["C", 0.1659, 0.6691, 0.0131], ["C", 0.3319, 0.0006, 0.0128], ["C", 0.1651, 0.1652, 0.0119], ["C", 0.3294, 0.4994, 0.0121], ["C", 0.5, 0.8362, 0.0133], ["C", 0.4991, 0.3338, 0.013], ["C", 0.6644, 0.6666, 0.0133], ["C", 0.8313, 0.9984, 0.0137], ["C", 0.6644, 0.1672, 0.0131], ["C", 0.8315, 0.501, 0.0128], ["C", 0.998, 0.8331, 0.0127], ["C", 0.9965, 0.3337, 0.0126], ["Si", 0.1665, 0.667, 0.0529], ["Si", 0.3331, 0.0002, 0.0527], ["Si", 0.1663, 0.1665, 0.0522], ["Si", 0.3323, 0.4996, 0.0524], ["Si", 0.5003, 0.8342, 0.0529], ["Si", 0.4997, 0.3332, 0.0528], ["Si", 0.6664, 0.6667, 0.053], ["Si", 0.8332, 0.9999, 0.053], ["Si", 0.6662, 0.1667, 0.0528], ["Si", 0.8329, 0.4999, 0.0528], ["Si", 0.9997, 0.8334, 0.0528], ["Si", 0.9996, 0.3334, 0.0524], ["C", 0.1667, 0.5, 0.0662], ["C", 0.3333, 0.8333, 0.0662], ["C", 0.1667, 1.0, 0.0662], ["C", 0.3333, 0.3333, 0.0662], ["C", 0.5, 0.6667, 0.0662], ["C", 0.5, 0.1667, 0.0662], ["C", 0.6667, 0.5, 0.0662], ["C", 0.8333, 0.8333, 0.0662], ["C", 0.6667, 1.0, 0.0662], ["C", 0.8333, 0.3333, 0.0662], ["C", 0.0, 0.6667, 0.0662], ["C", 0.0, 0.1667, 0.0662], ["Si", 0.1667, 0.5, 0.1061], ["Si", 0.3333, 0.8333, 0.1061], ["Si", 0.1667, 1.0, 0.1061], ["Si", 0.3333, 0.3333, 0.1061], ["Si", 0.5, 0.6667, 0.1061], ["Si", 0.5, 0.1667, 0.1061], ["Si", 0.6667, 0.5, 0.1061], ["Si", 0.8333, 0.8333, 0.1061], ["Si", 0.6667, 1.0, 0.1061], ["Si", 0.8333, 0.3333, 0.1061], ["Si", 0.0, 0.6667, 0.1061], ["Si", 0.0, 0.1667, 0.1061], ["C", 0.1667, 0.6667, 0.1194], ["C", 0.3333, 0.0, 0.1194], ["C", 0.1667, 0.1667, 0.1194], ["C", 0.3333, 0.5, 0.1194], ["C", 0.5, 0.8333, 0.1194], ["C", 0.5, 0.3333, 0.1194], ["C", 0.6667, 0.6667, 0.1194], ["C", 0.8333, 0.0, 0.1194], ["C", 0.6667, 0.1667, 0.1194], ["C", 0.8333, 0.5, 0.1194], ["C", 0.0, 0.8333, 0.1194], ["C", 0.0, 0.3333, 0.1194], ["Si", 0.1667, 0.6667, 0.1592], ["Si", 0.3333, 0.0, 0.1592], ["Si", 0.1667, 0.1667, 0.1592], ["Si", 0.3333, 0.5, 0.1592], ["Si", 0.5, 0.8333, 0.1592], ["Si", 0.5, 0.3333, 0.1592], ["Si", 0.6667, 0.6667, 0.1592], ["Si", 0.8333, 0.0, 0.1592], ["Si", 0.6667, 0.1667, 0.1592], ["Si", 0.8333, 0.5, 0.1592], ["Si", 0.0, 0.8333, 0.1592], ["Si", 0.0, 0.3333, 0.1592], ["C", 1.0, 0.5, 0.1723], ["C", 0.1667, 0.8333, 0.1723], ["C", 0.0, 0.0, 0.1723], ["C", 0.1667, 0.3333, 0.1723], ["C", 0.3333, 0.6667, 0.1723], ["C", 0.3333, 0.1667, 0.1723], ["C", 0.5, 0.5, 0.1723], ["C", 0.6667, 0.8333, 0.1723], ["C", 0.5, 1.0, 0.1723], ["C", 0.6667, 0.3333, 0.1723], ["C", 0.8333, 0.6667, 0.1723], ["C", 0.8333, 0.1667, 0.1723], ["Si", 1.0, 0.5, 0.2122], ["Si", 0.1667, 0.8333, 0.2122], ["Si", 0.0, 0.0, 0.2122], ["Si", 0.1667, 0.3333, 0.2122], ["Si", 0.3333, 0.6667, 0.2122], ["Si", 0.3333, 0.1667, 0.2122], ["Si", 0.5, 0.5, 0.2122], ["Si", 0.6667, 0.8333, 0.2122], ["Si", 0.5, 1.0, 0.2122], ["Si", 0.6667, 0.3333, 0.2122], ["Si", 0.8333, 0.6667, 0.2122], ["Si", 0.8333, 0.1667, 0.2122], ["C", 0.1667, 0.6667, 0.2255], ["C", 0.3333, 0.0, 0.2255], ["C", 0.1667, 0.1667, 0.2255], ["C", 0.3333, 0.5, 0.2255], ["C", 0.5, 0.8333, 0.2255], ["C", 0.5, 0.3333, 0.2255], ["C", 0.6667, 0.6667, 0.2255], ["C", 0.8333, 0.0, 0.2255], ["C", 0.6667, 0.1667, 0.2255], ["C", 0.8333, 0.5, 0.2255], ["C", 0.0, 0.8333, 0.2255], ["C", 0.0, 0.3333, 0.2255], ["H", 0.1667, 0.6667, 0.2481], ["H", 0.3333, 0.0, 0.2481], ["H", 0.1667, 0.1667, 0.2481], ["H", 0.3333, 0.5, 0.2481], ["H", 0.5, 0.8333, 0.2481], ["H", 0.5, 0.3333, 0.2481], ["H", 0.6667, 0.6667, 0.2481], ["H", 0.8333, 0.0, 0.2481], ["H", 0.6667, 0.1667, 0.2481], ["H", 0.8333, 0.5, 0.2481], ["H", 0.0, 0.8333, 0.2481], ["H", 0.0, 0.3333, 0.2481], ["O", 0.7904, 0.8272, 0.6949], ["Sc", 0.4864, 0.4991, 0.8874], ["O", 0.6417, 0.8233, 0.6113], ["Sc", 0.7784, 0.8628, 0.739], ["O", 0.1644, 0.5158, 0.6598], ["Ca", 0.6848, 0.1737, 0.6353], ["O", 0.6964, 0.246, 0.8475], ["O", 0.7116, 0.6177, 0.7305], ["O", 0.4911, 0.0041, 0.9646], ["O", 0.8034, 0.3127, 0.7793], ["O", 0.2115, 0.956, 0.7125], ["O", 0.6766, 0.5219, 0.6658], ["Sc", 0.6155, 0.6201, 0.6934], ["O", 0.4947, 0.0054, 0.716], ["O", 0.1553, 0.8226, 0.61], ["O", 0.5172, 0.35, 0.911], ["Sc", 0.3861, 0.0808, 0.7395], ["Sc", 0.5046, 0.847, 0.6395], ["O", 0.9403, 0.8699, 0.758], ["O", 0.6789, 0.989, 0.6595], ["O", 0.3388, 0.688, 0.9659], ["Sc", 0.9986, 0.4804, 0.6908], ["O", 0.3176, 0.3732, 0.6666], ["O", 0.3612, 0.0038, 0.9142], ["O", 0.0741, 0.4156, 0.8345], ["Sc", 0.7219, 0.3818, 0.8816], ["O", 0.175, 0.684, 0.9153], ["O", 0.8246, 0.5059, 0.9176], ["Ca", 0.5935, 0.134, 0.8062], ["O", 0.2989, 0.4782, 0.8952], ["O", 0.8404, 0.3141, 0.6708], ["O", 0.3303, 0.6745, 0.6117], ["O", 0.6739, 0.3565, 0.6134], ["Sc", 0.2914, 0.5196, 0.6944], ["Ca", 0.4372, 0.8051, 0.7521], ["Sc", 0.5474, 0.5491, 0.7591], ["O", 0.3487, 0.1677, 0.9641], ["O", 0.1474, 0.3195, 0.964], ["Sc", 0.3129, 0.8602, 0.6963], ["O", 0.1024, 0.383, 0.7133], ["Ca", 0.0186, 0.2753, 0.6442], ["Sc", 0.5114, 0.1689, 0.9374], ["O", 0.831, 0.6797, 0.6129], ["O", 0.6731, 0.2009, 0.9064], ["O", 0.6552, 0.6546, 0.9106], ["O", 0.99, 0.5113, 0.6126], ["Sc", 0.8831, 0.1816, 0.7758], ["O", 0.4521, 0.9319, 0.8344], ["Ca", 0.5015, 0.0514, 0.8747], ["Sc", 0.3251, 0.8337, 0.941], ["Ca", 0.846, 0.7032, 0.8752], ["O", 0.3993, 0.4376, 0.7893], ["O", 0.6644, 0.3343, 0.9646], ["Sc", 0.8627, 0.7494, 0.7939], ["Sc", 0.569, 0.534, 0.8225], ["O", 0.9155, 0.5346, 0.8652], ["O", 0.4635, 0.2885, 0.744], ["Ca", 0.7275, 0.1021, 0.7001], ["O", 0.0044, 0.6552, 0.6661], ["O", 0.8033, 0.0606, 0.7409], ["O", 0.9815, 0.9824, 0.9647], ["O", 0.1795, 0.3535, 0.6111], ["Ca", 0.2457, 0.3082, 0.7457], ["O", 0.9339, 0.534, 0.7253], ["O", 0.1636, 0.8364, 0.9641], ["O", 0.49, 0.4978, 0.6115], ["O", 0.2609, 0.6808, 0.7168], ["O", 0.8167, 0.1474, 0.966], ["Ca", 0.4843, 0.3394, 0.6427], ["O", 0.6143, 0.7618, 0.7686], ["Ca", 0.1891, 0.9895, 0.6388], ["Sc", 0.812, 0.8307, 0.9413], ["O", 0.0132, 0.7144, 0.8063], ["Ca", 0.5875, 0.8292, 0.8192], ["Ca", 0.8627, 0.319, 0.9394], ["O", 0.4048, 0.9873, 0.7737], ["Ca", 0.3137, 0.4994, 0.9422], ["O", 0.7758, 0.0661, 0.8098], ["Ca", 0.9635, 0.7547, 0.715], ["Ca", 0.1642, 0.0321, 0.9355], ["Sc", 0.1586, 0.6741, 0.6363], ["Ca", 0.1606, 0.5616, 0.8753], ["O", 0.4265, 0.5896, 0.8367], ["O", 0.5024, 0.5002, 0.9654], ["O", 0.2751, 0.6509, 0.7852], ["Sc", 0.6531, 0.4979, 0.9397], ["O", 0.9702, 0.8303, 0.9146], ["Sc", 0.0005, 0.6675, 0.9357], ["O", 0.4296, 0.5337, 0.7242], ["O", 0.3406, 0.1643, 0.6127], ["O", 0.8544, 0.1778, 0.6112], ["Sc", 0.8287, 0.5358, 0.6392], ["Ca", 0.8822, 0.2057, 0.8467], ["Ca", 0.2546, 0.83, 0.8064], ["O", 0.3223, 0.8601, 0.6555], ["O", 0.476, 0.6709, 0.6663], ["Ca", 0.8018, 0.858, 0.6434], ["O", 0.0972, 0.3267, 0.7765], ["O", 0.6113, 0.4679, 0.8581], ["Sc", 0.2506, 0.4805, 0.808], ["O", 0.0036, 0.0011, 0.6154], ["O", 0.8269, 0.6699, 0.9644], ["O", 0.9992, 0.5189, 0.9651], ["O", 0.7462, 0.7429, 0.8288], ["Ca", 0.0969, 0.5188, 0.7524], ["Sc", 0.3413, 0.5103, 0.6354], ["Ca", 0.8941, 0.481, 0.8197], ["O", 0.7002, 0.539, 0.7882], ["O", 0.6651, 0.8276, 0.9656], ["O", 0.5043, 0.9964, 0.6113], ["Ca", 0.7239, 0.4171, 0.7483]]}, "structure_after_r2scan": {"lattice_angstrom": [[9.228, 5.328, 0.0], [-9.228, 5.328, 0.0], [0.0, 0.0, 47.457]], "sites_fractional": [["Si", 0.9991, 0.5005, 0.5777], ["Si", 0.1659, 0.8308, 0.5768], ["Si", 0.0021, 0.0019, 0.5806], ["Si", 0.1697, 0.3368, 0.5766], ["Si", 0.3341, 0.6677, 0.5764], ["Si", 0.3357, 0.1666, 0.5783], ["Si", 0.5015, 0.5005, 0.577], ["Si", 0.6634, 0.8314, 0.5768], ["Si", 0.502, 0.0005, 0.578], ["Si", 0.6699, 0.3365, 0.5785], ["Si", 0.8344, 0.6713, 0.5776], ["Si", 0.8392, 0.1682, 0.5778], ["C", 0.1665, 0.6651, 0.564], ["C", 0.3342, 0.9995, 0.5648], ["C", 0.1677, 0.167, 0.5655], ["C", 0.3363, 0.5025, 0.5637], ["C", 0.4992, 0.8342, 0.5637], ["C", 0.5022, 0.3333, 0.5649], ["C", 0.6674, 0.667, 0.564], ["C", 0.8348, 0.9989, 0.5653], ["C", 0.6698, 0.1691, 0.5654], ["C", 0.8339, 0.5028, 0.5648], ["C", 0.0013, 0.8365, 0.565], ["C", 0.002, 0.3359, 0.5641], ["Si", 0.1665, 0.666, 0.5242], ["Si", 0.3335, 0.9999, 0.5247], ["Si", 0.1662, 0.1658, 0.525], ["Si", 0.3339, 0.5006, 0.5241], ["Si", 0.4996, 0.8335, 0.5242], ["Si", 0.5005, 0.333, 0.5247], ["Si", 0.6668, 0.6665, 0.5243], ["Si", 0.8342, 0.9997, 0.525], ["Si", 0.6671, 0.1672, 0.525], ["Si", 0.8331, 0.5003, 0.5247], ["Si", 1.0, 0.8345, 0.5248], ["Si", 0.0002, 0.334, 0.5244], ["C", 0.1667, 0.5, 0.5112], ["C", 0.3333, 0.8333, 0.5112], ["C", 0.1667, 1.0, 0.5112], ["C", 0.3333, 0.3333, 0.5112], ["C", 0.5, 0.6667, 0.5112], ["C", 0.5, 0.1667, 0.5112], ["C", 0.6667, 0.5, 0.5112], ["C", 0.8333, 0.8333, 0.5112], ["C", 0.6667, 1.0, 0.5112], ["C", 0.8333, 0.3333, 0.5112], ["C", 0.0, 0.6667, 0.5112], ["C", 0.0, 0.1667, 0.5112], ["Si", 0.1667, 0.5, 0.4713], ["Si", 0.3333, 0.8333, 0.4713], ["Si", 0.1667, 1.0, 0.4713], ["Si", 0.3333, 0.3333, 0.4713], ["Si", 0.5, 0.6667, 0.4713], ["Si", 0.5, 0.1667, 0.4713], ["Si", 0.6667, 0.5, 0.4713], ["Si", 0.8333, 0.8333, 0.4713], ["Si", 0.6667, 1.0, 0.4713], ["Si", 0.8333, 0.3333, 0.4713], ["Si", 0.0, 0.6667, 0.4713], ["Si", 0.0, 0.1667, 0.4713], ["C", 0.1667, 0.6667, 0.4581], ["C", 0.3333, 0.0, 0.4581], ["C", 0.1667, 0.1667, 0.4581], ["C", 0.3333, 0.5, 0.4581], ["C", 0.5, 0.8333, 0.4581], ["C", 0.5, 0.3333, 0.4581], ["C", 0.6667, 0.6667, 0.4581], ["C", 0.8333, 0.0, 0.4581], ["C", 0.6667, 0.1667, 0.4581], ["C", 0.8333, 0.5, 0.4581], ["C", 0.0, 0.8333, 0.4581], ["C", 0.0, 0.3333, 0.4581], ["Si", 0.1667, 0.6667, 0.4183], ["Si", 0.3333, 0.0, 0.4183], ["Si", 0.1667, 0.1667, 0.4183], ["Si", 0.3333, 0.5, 0.4183], ["Si", 0.5, 0.8333, 0.4183], ["Si", 0.5, 0.3333, 0.4183], ["Si", 0.6667, 0.6667, 0.4183], ["Si", 0.8333, 0.0, 0.4183], ["Si", 0.6667, 0.1667, 0.4183], ["Si", 0.8333, 0.5, 0.4183], ["Si", 0.0, 0.8333, 0.4183], ["Si", 0.0, 0.3333, 0.4183], ["C", 1.0, 0.5, 0.4051], ["C", 0.1667, 0.8333, 0.4051], ["C", 0.0, 0.0, 0.4051], ["C", 0.1667, 0.3333, 0.4051], ["C", 0.3333, 0.6667, 0.4051], ["C", 0.3333, 0.1667, 0.4051], ["C", 0.5, 0.5, 0.4051], ["C", 0.6667, 0.8333, 0.4051], ["C", 0.5, 1.0, 0.4051], ["C", 0.6667, 0.3333, 0.4051], ["C", 0.8333, 0.6667, 0.4051], ["C", 0.8333, 0.1667, 0.4051], ["Si", 1.0, 0.5, 0.3652], ["Si", 0.1667, 0.8333, 0.3652], ["Si", 0.0, 0.0, 0.3652], ["Si", 0.1667, 0.3333, 0.3652], ["Si", 0.3333, 0.6667, 0.3652], ["Si", 0.3333, 0.1667, 0.3652], ["Si", 0.5, 0.5, 0.3652], ["Si", 0.6667, 0.8333, 0.3652], ["Si", 0.5, 1.0, 0.3652], ["Si", 0.6667, 0.3333, 0.3652], ["Si", 0.8333, 0.6667, 0.3652], ["Si", 0.8333, 0.1667, 0.3652], ["C", 0.1667, 0.6667, 0.3519], ["C", 0.3333, 0.0, 0.3519], ["C", 0.1667, 0.1667, 0.3519], ["C", 0.3333, 0.5, 0.3519], ["C", 0.5, 0.8333, 0.3519], ["C", 0.5, 0.3333, 0.3519], ["C", 0.6667, 0.6667, 0.3519], ["C", 0.8333, 0.0, 0.3519], ["C", 0.6667, 0.1667, 0.3519], ["C", 0.8333, 0.5, 0.3519], ["C", 0.0, 0.8333, 0.3519], ["C", 0.0, 0.3333, 0.3519], ["H", 0.1667, 0.6667, 0.3294], ["H", 0.3333, 0.0, 0.3294], ["H", 0.1667, 0.1667, 0.3294], ["H", 0.3333, 0.5, 0.3294], ["H", 0.5, 0.8333, 0.3294], ["H", 0.5, 0.3333, 0.3294], ["H", 0.6667, 0.6667, 0.3294], ["H", 0.8333, 0.0, 0.3294], ["H", 0.6667, 0.1667, 0.3294], ["H", 0.8333, 0.5, 0.3294], ["H", 0.0, 0.8333, 0.3294], ["H", 0.0, 0.3333, 0.3294], ["Si", 0.9988, 0.5011, 0.9997], ["Si", 0.1654, 0.833, 0.0001], ["Si", 0.9958, 0.9982, 0.9995], ["Si", 0.1582, 0.3286, 0.9979], ["Si", 0.3339, 0.6682, 0.0005], ["Si", 0.3353, 0.1668, 0.9988], ["Si", 0.4999, 0.4984, 0.0002], ["Si", 0.6646, 0.8324, 0.9999], ["Si", 0.4991, 0.9989, 0.0002], ["Si", 0.6661, 0.3318, 1.0], ["Si", 0.8305, 0.6653, 0.0005], ["Si", 0.8288, 0.1612, 0.9994], ["C", 0.1659, 0.667, 0.013], ["C", 0.3316, 0.9989, 0.0129], ["C", 0.1656, 0.1651, 0.0116], ["C", 0.3304, 0.4975, 0.0119], ["C", 0.4998, 0.8337, 0.0134], ["C", 0.4997, 0.3321, 0.0131], ["C", 0.6653, 0.6657, 0.0134], ["C", 0.8317, 0.9977, 0.0135], ["C", 0.6642, 0.1655, 0.0131], ["C", 0.8316, 0.4996, 0.0129], ["C", 0.9984, 0.8319, 0.0126], ["C", 0.9961, 0.3325, 0.0126], ["Si", 0.1665, 0.6667, 0.0529], ["Si", 0.3329, 0.9998, 0.0528], ["Si", 0.1664, 0.1664, 0.0522], ["Si", 0.3324, 0.4991, 0.0524], ["Si", 0.5003, 0.8337, 0.0531], ["Si", 0.4998, 0.3328, 0.0529], ["Si", 0.6665, 0.6665, 0.053], ["Si", 0.8332, 0.9997, 0.0529], ["Si", 0.6661, 0.1665, 0.0529], ["Si", 0.8327, 0.4996, 0.0529], ["Si", 0.9997, 0.8331, 0.0529], ["Si", 0.9994, 0.3332, 0.0525], ["C", 0.1667, 0.5, 0.0662], ["C", 0.3333, 0.8333, 0.0662], ["C", 0.1667, 1.0, 0.0662], ["C", 0.3333, 0.3333, 0.0662], ["C", 0.5, 0.6667, 0.0662], ["C", 0.5, 0.1667, 0.0662], ["C", 0.6667, 0.5, 0.0662], ["C", 0.8333, 0.8333, 0.0662], ["C", 0.6667, 1.0, 0.0662], ["C", 0.8333, 0.3333, 0.0662], ["C", 0.0, 0.6667, 0.0662], ["C", 0.0, 0.1667, 0.0662], ["Si", 0.1667, 0.5, 0.1061], ["Si", 0.3333, 0.8333, 0.1061], ["Si", 0.1667, 1.0, 0.1061], ["Si", 0.3333, 0.3333, 0.1061], ["Si", 0.5, 0.6667, 0.1061], ["Si", 0.5, 0.1667, 0.1061], ["Si", 0.6667, 0.5, 0.1061], ["Si", 0.8333, 0.8333, 0.1061], ["Si", 0.6667, 1.0, 0.1061], ["Si", 0.8333, 0.3333, 0.1061], ["Si", 0.0, 0.6667, 0.1061], ["Si", 0.0, 0.1667, 0.1061], ["C", 0.1667, 0.6667, 0.1194], ["C", 0.3333, 0.0, 0.1194], ["C", 0.1667, 0.1667, 0.1194], ["C", 0.3333, 0.5, 0.1194], ["C", 0.5, 0.8333, 0.1194], ["C", 0.5, 0.3333, 0.1194], ["C", 0.6667, 0.6667, 0.1194], ["C", 0.8333, 0.0, 0.1194], ["C", 0.6667, 0.1667, 0.1194], ["C", 0.8333, 0.5, 0.1194], ["C", 0.0, 0.8333, 0.1194], ["C", 0.0, 0.3333, 0.1194], ["Si", 0.1667, 0.6667, 0.1592], ["Si", 0.3333, 0.0, 0.1592], ["Si", 0.1667, 0.1667, 0.1592], ["Si", 0.3333, 0.5, 0.1592], ["Si", 0.5, 0.8333, 0.1592], ["Si", 0.5, 0.3333, 0.1592], ["Si", 0.6667, 0.6667, 0.1592], ["Si", 0.8333, 0.0, 0.1592], ["Si", 0.6667, 0.1667, 0.1592], ["Si", 0.8333, 0.5, 0.1592], ["Si", 0.0, 0.8333, 0.1592], ["Si", 0.0, 0.3333, 0.1592], ["C", 1.0, 0.5, 0.1723], ["C", 0.1667, 0.8333, 0.1723], ["C", 0.0, 0.0, 0.1723], ["C", 0.1667, 0.3333, 0.1723], ["C", 0.3333, 0.6667, 0.1723], ["C", 0.3333, 0.1667, 0.1723], ["C", 0.5, 0.5, 0.1723], ["C", 0.6667, 0.8333, 0.1723], ["C", 0.5, 1.0, 0.1723], ["C", 0.6667, 0.3333, 0.1723], ["C", 0.8333, 0.6667, 0.1723], ["C", 0.8333, 0.1667, 0.1723], ["Si", 1.0, 0.5, 0.2122], ["Si", 0.1667, 0.8333, 0.2122], ["Si", 0.0, 0.0, 0.2122], ["Si", 0.1667, 0.3333, 0.2122], ["Si", 0.3333, 0.6667, 0.2122], ["Si", 0.3333, 0.1667, 0.2122], ["Si", 0.5, 0.5, 0.2122], ["Si", 0.6667, 0.8333, 0.2122], ["Si", 0.5, 1.0, 0.2122], ["Si", 0.6667, 0.3333, 0.2122], ["Si", 0.8333, 0.6667, 0.2122], ["Si", 0.8333, 0.1667, 0.2122], ["C", 0.1667, 0.6667, 0.2255], ["C", 0.3333, 0.0, 0.2255], ["C", 0.1667, 0.1667, 0.2255], ["C", 0.3333, 0.5, 0.2255], ["C", 0.5, 0.8333, 0.2255], ["C", 0.5, 0.3333, 0.2255], ["C", 0.6667, 0.6667, 0.2255], ["C", 0.8333, 0.0, 0.2255], ["C", 0.6667, 0.1667, 0.2255], ["C", 0.8333, 0.5, 0.2255], ["C", 0.0, 0.8333, 0.2255], ["C", 0.0, 0.3333, 0.2255], ["H", 0.1667, 0.6667, 0.2481], ["H", 0.3333, 0.0, 0.2481], ["H", 0.1667, 0.1667, 0.2481], ["H", 0.3333, 0.5, 0.2481], ["H", 0.5, 0.8333, 0.2481], ["H", 0.5, 0.3333, 0.2481], ["H", 0.6667, 0.6667, 0.2481], ["H", 0.8333, 0.0, 0.2481], ["H", 0.6667, 0.1667, 0.2481], ["H", 0.8333, 0.5, 0.2481], ["H", 0.0, 0.8333, 0.2481], ["H", 0.0, 0.3333, 0.2481], ["O", 0.7957, 0.8312, 0.6994], ["Sc", 0.4911, 0.4819, 0.8852], ["O", 0.6436, 0.8174, 0.6108], ["Sc", 0.8082, 0.8416, 0.744], ["O", 0.1756, 0.505, 0.6613], ["Ca", 0.6972, 0.1668, 0.6388], ["O", 0.6805, 0.2093, 0.8496], ["O", 0.7409, 0.6023, 0.7308], ["O", 0.4892, 0.9955, 0.9653], ["O", 0.8358, 0.2946, 0.7833], ["O", 0.2438, 0.9315, 0.7174], ["O", 0.6885, 0.5201, 0.6657], ["Sc", 0.6366, 0.6163, 0.6951], ["O", 0.5272, 0.9808, 0.7193], ["O", 0.1581, 0.815, 0.6112], ["O", 0.5276, 0.338, 0.9106], ["Sc", 0.4201, 0.0575, 0.7425], ["Sc", 0.5061, 0.8385, 0.6382], ["O", 0.9702, 0.8375, 0.7619], ["O", 0.6789, 0.9675, 0.6596], ["O", 0.3381, 0.6803, 0.966], ["Sc", 0.01, 0.4488, 0.6909], ["O", 0.3134, 0.3491, 0.6649], ["O", 0.3643, 0.9964, 0.9148], ["O", 0.0979, 0.3899, 0.8329], ["Sc", 0.7241, 0.3492, 0.8844], ["O", 0.177, 0.6744, 0.9151], ["O", 0.831, 0.517, 0.9143], ["Ca", 0.616, 0.102, 0.809], ["O", 0.3017, 0.4467, 0.8965], ["O", 0.861, 0.2679, 0.675], ["O", 0.3317, 0.667, 0.6121], ["O", 0.6804, 0.3483, 0.6142], ["Sc", 0.3105, 0.5004, 0.6946], ["Ca", 0.4631, 0.7798, 0.7544], ["Sc", 0.5757, 0.5224, 0.7596], ["O", 0.3507, 0.1651, 0.9642], ["O", 0.1448, 0.3243, 0.9638], ["Sc", 0.3459, 0.8423, 0.6984], ["O", 0.1276, 0.3627, 0.7145], ["Ca", 0.0292, 0.2336, 0.6434], ["Sc", 0.5177, 0.1611, 0.9388], ["O", 0.833, 0.6788, 0.6127], ["O", 0.6769, 0.1782, 0.9095], ["O", 0.648, 0.6442, 0.9094], ["O", 0.9937, 0.51, 0.6127], ["Sc", 0.917, 0.1637, 0.7819], ["O", 0.4709, 0.8933, 0.8374], ["Ca", 0.5076, 0.0209, 0.8772], ["Sc", 0.3261, 0.8268, 0.9417], ["Ca", 0.8381, 0.687, 0.8794], ["O", 0.4336, 0.4174, 0.7909], ["O", 0.6681, 0.3345, 0.9645], ["Sc", 0.8969, 0.7255, 0.7984], ["Sc", 0.5996, 0.5114, 0.8233], ["O", 0.9312, 0.4152, 0.8724], ["O", 0.4979, 0.2685, 0.7461], ["Ca", 0.7583, 0.0517, 0.7022], ["O", 0.0025, 0.626, 0.6674], ["O", 0.8339, 0.0388, 0.7477], ["O", 0.9849, 0.9813, 0.9647], ["O", 0.18, 0.3519, 0.6107], ["Ca", 0.2726, 0.2832, 0.745], ["O", 0.9626, 0.5124, 0.7273], ["O", 0.1645, 0.8322, 0.964], ["O", 0.4952, 0.4962, 0.6116], ["O", 0.2927, 0.6633, 0.7191], ["O", 0.8164, 0.1472, 0.966], ["Ca", 0.4939, 0.3379, 0.6417], ["O", 0.6376, 0.7331, 0.7712], ["Ca", 0.2007, 0.9863, 0.6388], ["Sc", 0.8161, 0.8291, 0.9426], ["O", 0.0378, 0.6883, 0.8164], ["Ca", 0.6165, 0.807, 0.8218], ["Ca", 0.8913, 0.3167, 0.9384], ["O", 0.4303, 0.96, 0.7768], ["Ca", 0.3254, 0.4953, 0.9426], ["O", 0.8029, 0.049, 0.8157], ["Ca", 0.992, 0.7292, 0.7174], ["Ca", 0.1703, 0.0287, 0.9355], ["Sc", 0.161, 0.6623, 0.6377], ["Ca", 0.1744, 0.536, 0.8772], ["O", 0.4524, 0.5524, 0.841], ["O", 0.5087, 0.497, 0.9657], ["O", 0.3008, 0.6249, 0.7871], ["Sc", 0.6545, 0.4913, 0.9395], ["O", 0.9719, 0.8316, 0.9147], ["Sc", 0.0042, 0.6635, 0.9364], ["O", 0.454, 0.5086, 0.7245], ["O", 0.3422, 0.1631, 0.6128], ["O", 0.8583, 0.176, 0.6117], ["Sc", 0.836, 0.5338, 0.6372], ["Ca", 0.8962, 0.2033, 0.8542], ["Ca", 0.2782, 0.7986, 0.8092], ["O", 0.3259, 0.8463, 0.6575], ["O", 0.4853, 0.6544, 0.6672], ["Ca", 0.7958, 0.8381, 0.6422], ["O", 0.1336, 0.302, 0.7772], ["O", 0.6514, 0.4626, 0.8595], ["Sc", 0.2753, 0.4522, 0.8092], ["O", 0.0065, 0.0021, 0.6164], ["O", 0.8285, 0.6665, 0.9644], ["O", 0.9953, 0.5152, 0.9651], ["O", 0.7708, 0.7235, 0.8304], ["Ca", 0.1267, 0.4916, 0.7528], ["Sc", 0.3417, 0.5, 0.6352], ["Ca", 0.9134, 0.4493, 0.8235], ["O", 0.737, 0.5202, 0.7896], ["O", 0.6656, 0.8242, 0.9657], ["O", 0.5106, 0.9971, 0.6125], ["Ca", 0.7562, 0.3929, 0.7508]]}, "definitions": "The barrier for holes is the channel's valence edge less the insulator's, and that for electrons is the insulator's conduction edge less the channel's. By our own rule, the glass's valence edge passes over one filled level for every 20 anions, which in oxides usually puts it 0.2 to 0.7 eV under the highest, and with nitrogen can put it further. Its conduction edge passes over up to as many empty levels that are spread over fewer than ten atoms.", "run_times": ["r²SCAN and HSE06 on the channel's crystal (8 atoms): 8 s on 16 vCPUs (Intel Xeon).", "melt, quench and vibrations of the glass with PET-MAD, 6 runs (108 atoms): 1,427 to 1,481 s each on 4 vCPUs (Intel Xeon).", "r²SCAN relaxation of the glass in the DFT code, 6 runs (108 atoms): 115 to 456 s each on 16 vCPUs (AMD EPYC).", "levels of the glass in the DFT code, once with HSE06 and twice with dielectric-dependent PBE0, 6 runs (108 atoms): 247 to 586 s each on 16 vCPUs (AMD EPYC, Intel Xeon).", "melt and quench of the insulator on the channel with PET-MAD, 10 runs (279 atoms): 762 to 2,380 s each on 16 vCPUs (AMD EPYC, Intel Xeon).", "r²SCAN relaxation of the stack in the DFT code, 10 runs (375 atoms): 216 to 611 s each on 16 vCPUs (AMD EPYC, Intel Xeon)."]}